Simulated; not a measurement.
{"formula": "RhTaO4", "space_group": "I4_1md", "property": "relaxed structure and formation energy", "method": {"name": "r²SCAN", "program": "dft", "known_error": "On oxides and halides in our tests, it missed measured formation enthalpies by 0.07 eV per atom and volumes by 1% on average. Its competing phases and elements may have used any of our builds. Put on one zero, their energies agreed within 0.13 meV per atom in nine of ten, but about one magnetic run in fifty ended in another state."}, "notes": ["A learned potential took the relaxation's first steps, and DFT finished it. No distortion of lower symmetry was looked for, except any that an order of spins or orbitals brings, so the crystal may be unstable against one.", "The values with spin–orbit coupling rest on a further run, with no atom moved. All the others leave it out.", "The hull is built from a list of measured and predicted phases of these elements, in the same method. Most of those were relaxed by a learned potential and then loosely by DFT, which in a few left the potential's cell as it was.", "In our tests the cohesive energies of 22 transition metals missed by 0.4 eV per atom on average, and a compound carries its elements' errors in proportion.", "A label such as O1 counts that element's sites, in the structure's order.", "The formation energy is relative to fcc Rh, bcc Ta and O₂ molecules.", "The relaxed crystal is itself among the listed phases, one from the Materials Project.", "In our tests on compounds of Rh, Ir, Pd, Pt or Au with oxygen or a halogen, the gap in r²SCAN was typically 30 to 50% narrower than HSE06's, which may itself be too wide."], "values": {"formation_energy_eV_per_atom": -2.184, "energy_above_hull_meV_per_atom": 12, "cohesive_energy_eV_per_atom": 6.31, "band_gap_eV": 1.34, "gap_is_direct": false, "least_direct_gap_eV": 1.36, "density_g_per_cm3": 8.58, "volume_Å3_per_atom": 11.22, "magnetic_order": "none", "formation_energy_with_spin_orbit_eV_per_atom": -2.184, "band_gap_with_spin_orbit_eV": 1.32, "least_direct_gap_with_spin_orbit_eV": 1.34, "dimensions_of_bonding": 3, "is_polar": true, "nearest_neighbours_Å": {"Ta–O": 1.92, "Rh–O": 1.99}, "neighbours": {"Rh": "6 O (2 at 1.99, 2 at 2.04 and 2 at 2.07 Å) [RhO₆ octahedron, angles 80 to 99°]", "Ta": "6 O (2 at 1.92 and 4 at 2.02 Å) [TaO₆ octahedron, angles 81 to 95°]", "O1": "2 Ta at 2.02 Å and 1 Rh at 2.04 Å", "O2": "1 Ta at 1.92 Å and 2 Rh at 1.99 and 2.07 Å"}, "shortest_distances_of_other_pairs_Å": {"Rh–Ta": 2.94, "Rh–Rh": 3.67, "Ta–Ta": 3.67}, "lowest_mixture_of_other_formulas": [{"formula": "Ta2O5", "space_group": "C2/c", "share_of_atoms": 0.583, "formation_energy_eV_per_atom": -3.09, "structure_is_by_analogy": true}, {"formula": "Rh2O3", "space_group": "Pbcn", "share_of_atoms": 0.417, "formation_energy_eV_per_atom": -0.894, "structure_is_from": "the Materials Project"}], "energy_above_that_mixture_meV_per_atom": -9}, "structure": {"cell": {"a": 6.681, "c": 6.031}, "sites": [["Rh", "4a", 0, 0, 0], ["Ta", "4a", 0, 0, 0.4871], ["O", "8b", 0, 0.1972, 0.7416], ["O", "8b", 0, 0.2016, 0.2599]], "relaxed_in": "r²SCAN", "before_relaxation": {"source": "a calculated one from the Materials Project", "space_group": "I4_1md", "cell": {"a": 6.685, "c": 6.044}, "sites": [["Rh", "4a", 0, 0, 0], ["Ta", "4a", 0, 0, 0.4877], ["O", "8b", 0, 0.197, 0.7418], ["O", "8b", 0, 0.2015, 0.2598]]}}, "notes_on_the_results": {"notes": ["Through its 6 O, Rh shares edges with 2 Ta, and corners with 4 Rh (Rh–O–Rh 129°) and 4 Ta. Through its 6 O, Ta shares edges with 2 Rh, and corners with 4 Rh and 4 Ta (Ta–O–Ta 130°).", "The crystal lies 12 meV per atom above another structure of this formula, one from our own calculations in space group P-42_1m. That structure has a formation energy of −2.196 eV per atom and 11.2 Å³ per atom, and is listed with 12 atoms in its primitive cell. On its own mesh of k-points, that structure's gap is 1.6 eV in r²SCAN.", "No moments survive from a start with parallel spins.", "The band gap is indirect, from a point near k = (0, 0, 0.67) to a point near k = (0, 0, 0.8). At their nearest, the two edges' k-points lie 0.14 Å⁻¹ apart. The least direct gap lies at a point near k = (0, 0, 0.73). Here k is in the reciprocal axes of the conventional cell."]}, "run_times": {"relaxation_and_ground_state": ["r²SCAN single point, 3 runs (12 atoms): from 5 s (45 k-points) to 13 s (4×4×4 k-mesh, spin-polarised) on 4 vCPUs, summing to 25 s.", "r²SCAN relaxation (12 atoms, 4×4×4 k-mesh, 6 steps): 9 s on 4 vCPUs (Intel Xeon 6975P-C).", "r²SCAN single point with band energies, 2 runs (12 atoms, 4×4×4 k-mesh): 9 s (bands at 18 k-points) and 14 s (bands at 51 k-points) on 4 vCPUs (Intel Xeon 6975P-C).", "r²SCAN+SOC single point with band energies (12 atoms, 45 k-points, bands at 12 k-points): 16 s on 4 vCPUs (AMD EPYC).", "Together these used 4.9 vCPU-minutes."]}}